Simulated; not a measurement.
{"property": "adsorption energy", "adsorbate": "SF6", "adsorbate_name": "sulfur hexafluoride", "adsorbate_formula": "F6S", "surface": "α-quartz SiO₂(0001) with 9.7 geminal silanols per nm²", "series": ["Adsorption of fluorinating gases on α-quartz SiO₂(0001) with 9.7 geminal silanols per nm², changing the gas", "Adsorption of compounds of S on α-quartz SiO₂(0001) with 9.7 geminal silanols per nm², changing the ligands", "Adsorption of SF6 on hydroxylated SiO₂, changing its form and face"], "definition": "The energy of the slab with one adsorbate, less those of the relaxed clean slab and the free adsorbate, so that a negative one means binding. It has no zero-point, thermal or spin–orbit term.", "method": "Plane-wave PAW DFT, with a dipole correction and Gaussian smearing of 0.01 eV, extrapolated to none. r²SCAN+rVV10 relaxed the slabs at a cutoff of 570 eV with the Γ point. rev-vdW-DF2, RPBE-D3, HSE06-D3 and ωB97M-V are self-consistent single points on those structures, at 510 eV (570 for ωB97M-V). D3 is the dftd3 library's, with zero damping for RPBE and Becke–Johnson damping for HSE06. The free adsorbate is in a box, at Γ. The DFT code's cutoffs are the middle of a smooth edge, and its single points have its search for lower electronic states. The slab's runs have no spin, and that with the adsorbate was tested for a magnetic state.", "slab": "The slab was cut from the bulk crystal, with five planes of Si. Its lowest layers are held at the bulk's places, and their cut bonds are capped with OH. Its top was annealed with the learned potential PET-MAD-S 1.6, and r²SCAN+rVV10 then chose among several forms. Its cell has 35 Si, 84 O and 28 H, and one adsorbate on one side, which is 0.70 per nm².", "search": "The learned potential PET-MAD with D3 and another learned potential proposed poses from 240 starts and 48 further moves. DFT took a few steps in 10 trials, and went on to relax 4. The search was for the whole molecule, and didn't look for its reactions, whose products may lie much lower. Starts were put in contact, so a barrier may lie between the gas and a structure here.", "known_errors": "Against 14 measured energies of small molecules on hydroxylated silica, r²SCAN+rVV10 failed our check. It missed them by 0.51 eV on average (95% of their mean), mostly binding too strongly, and changes between like cases by 0.30 eV (326%). The other methods' errors in the energies were 83% in rev-vdW-DF2, 78% in RPBE-D3, 101% in HSE06-D3 and 93% in ωB97M-V. All but one of those cases set a powder against the best site of a small patch of glass, which has deep hollows and strained Si. They leave out additions across a Si–O bond, by a rule made after the first results. On quartz, the one crystal, r²SCAN+rVV10's error was 5%. None of those adsorbates had F. In 76 adsorptions of molecules on silicon and, less often, its oxide and nitride, mostly weak ones, the mean differences from our values corrected to CCSD(T) were 8% (0.05 eV) for r²SCAN+rVV10, 10% for rev-vdW-DF2, 12% for ωB97M-V, 15% for RPBE-D3 and 17% for HSE06-D3. In 70 random cases, two searches that were at least as thorough as this one differed by over 0.05 eV in five (by up to 1.2 eV, or about 50%), and in a sixth only one of them found a minimum with the molecule whole. So a lower structure is missed in a few per cent or more. In 25 cases, 1.3 to 2 times the area moved the energy by 0.02 eV on average (1%), and 0.19 at most. In 27 cases on nine crystalline faces, a slab half as thick again moved it by 0.01 eV on average (1%) and 0.08 at most, but on rutile TiO₂(110) the thickness moved it by up to 0.3 eV (12%).", "adsorption_energy_eV": {"r²SCAN+rVV10": -0.29, "rev-vdW-DF2": -0.19, "RPBE-D3": -0.16, "HSE06-D3": -0.21, "ωB97M-V": -0.27}, "agreement": "The 5 functionals agree on the sign. They span 0.13 eV, or 45% of r²SCAN+rVV10's value.", "in_r²SCAN+rVV10": {"geometry": {"about": "A bond here is a distance within 0.4 Å of the sum of two covalent radii, or 0.3 Å with H.", "binding": "No atom of it is within bonding distance of the surface, and it has no ordinary hydrogen bond.", "pair_that_comes_nearest_to_a_bond_ang": {"adsorbate F to surface Si": 3.19}, "height_of_its_lowest_F_over_the_outermost_O_ang": 1.36, "its_most_changed_bonds_free_and_adsorbed_ang": {"S–F": [[1.574, 1.585], [1.574, 1.57], [1.574, 1.571], [1.574, 1.572]]}, "largest_move_in_the_slab_but_for_H_ang": {"O": 0.02}, "shortest_distance_to_its_periodic_images_ang": 9.76}, "parts_of_the_energy_eV": {"straining_the_slab": 0.0, "straining_the_adsorbate": 0.0, "joining_the_two_in_those_shapes": -0.29}, "rVV10's_term_within_the_whole_eV": -0.2, "bader_charges_e": {"net_on_the_adsorbate's_atoms": -0.02}, "dipole_of_the_free_adsorbate_debye": 0.0, "shift_of_the_vacuum_level_on_adsorption_eV": -0.07, "structure": {"about": "In Å, from the slab's nearest atom, with z along the outward normal.", "cell_ang": [[12.878, 0.0, 0.0], [-6.439, 11.153, 0.0], [0.0, 0.0, 30.0]], "adsorbate": ["S -2.14 0.27 2.92", "F -2.26 0.34 1.34", "F -3.70 0.16 3.03", "F -2.24 1.83 2.99", "F -2.04 -1.30 2.82", "F -0.58 0.37 2.79", "F -2.01 0.19 4.48"], "nearest_atoms_of_the_slab": ["H 0.00 0.00 0.00", "H -2.21 2.81 0.12", "H -1.30 -1.96 0.11", "O -2.78 -0.18 -1.40", "H -4.61 1.58 0.00", "O -4.96 -0.17 0.09", "O -0.34 -1.77 0.11", "O -1.26 3.01 0.11", "O 0.41 0.86 -0.21", "Si -4.03 -1.08 -0.91", "O -3.29 -2.32 -0.19", "O -4.20 2.45 -0.18", "Si -0.34 2.11 -0.91", "H -5.91 -0.37 0.07", "H -3.70 -3.19 0.00"]}}, "orbital_levels_from_the_vacuum_eV": {"about": "A thin slab's edges differ from a thick crystal's, and may be those of either face. An empty level within 1.2 eV of the vacuum is left out.", "r²SCAN+rVV10": {"clean_slab_over_the_whole_zone": {"highest_filled": -8.37, "lowest_empty": -1.91}, "free_adsorbate": {"highest_filled": -10.69, "lowest_empty": -2.46}, "with_the_adsorbate_on_the_mesh": {"highest_filled": -8.31, "lowest_empty": -2.6, "shares_of_those_on_the_adsorbate": [0.0, 0.96]}}, "HSE06": {"clean_slab_over_the_whole_zone": {"highest_filled": -9.29, "lowest_empty": -1.64}, "free_adsorbate": {"highest_filled": -12.01, "lowest_empty": -2.0}, "with_the_adsorbate_on_the_mesh": {"highest_filled": -9.22, "lowest_empty": -2.1, "shares_of_those_on_the_adsorbate": [0.0, 0.92]}}}, "runs_below": "They are those on the slab with its adsorbate, and any that ran out of memory. The references' had like inputs, and are left out with their warnings. The first steps were stopped after six on purpose, which the DFT code can call a failure.", "run_times": ["relaxations with a learned potential, and not DFT (154 atoms): 12 s on one shared H100.", "search for poses with the learned potential PET-MAD-S 1.6.0 and D3 (154 atoms): 2,022 s on 16 vCPUs (AMD EPYC).", "r²SCAN+rVV10 first steps from several poses in the DFT code, 3 runs (154 atoms): 218 to 420 s each on 8 vCPUs (AMD EPYC).", "r²SCAN+rVV10 relaxation, 4 runs (154 atoms): 35 to 198 s each on 8 vCPUs (AMD EPYC).", "r²SCAN+rVV10 single point, 2 runs (154 atoms): 140 to 222 s each on 8 vCPUs (AMD EPYC).", "rev-vdW-DF2 and RPBE single points (154 atoms): 41 s on 8 vCPUs (AMD EPYC).", "HSE06 single point (154 atoms): 16 s on one H200.", "ωB97M-V single point (154 atoms): 26 s on one H200."]}